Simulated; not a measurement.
{"formula": "Tl3Co(NO2)6", "space_group": "Fm-3", "property": "electronic permittivity and Born charges", "method": {"name": "HSE06 perturbation theory, with the ions held, on the structure from r²SCAN+U (U = 2.3 eV on Co)", "program": "dft", "known_error": "In our tests of HSE06 on 19 crystals without moments, the electronic permittivity was typically 2% from the measured one, and at worst 35% too low."}, "notes": ["The indices and the reflectance, at normal incidence, hold well below the gap and above the vibrations, and the polarisability is by Clausius and Mossotti's relation.", "Tensors have x along a and y in the plane of a and b, and a Born tensor is that of the atom at its site's listed position, with a row for each direction of the field. An element's sites are numbered in the structure's order.", "The structure's stability wasn't tested in HSE06.", "The values leave out spin–orbit coupling.", "The remaining notes are on the crystal's structure and ground state.", "In a compound of low-spin Fe, Co or Ni without moments, the gap in r²SCAN+U can be too wide as well as too narrow.", "With spin–orbit coupling a gap in r²SCAN+U is usually too narrow, so it needn't be nearer the real one than the gap without."], "caution": "Some of these results are doubtful; see the notes after them.", "values": {"electronic_permittivity": 3.59, "refractive_index": 1.89, "principal_refractive_indices": [1.894, 1.894, 1.894], "birefringence": 0.0, "reflectance_below_the_gap": 0.095, "electronic_polarisability_Å3_per_formula_unit": 34.0, "electronic_permittivity_tensor": [[3.59, 0, 0], [0, 3.59, 0], [0, 0, 3.59]], "born_charges_e": [{"site": "Tl1", "mean": 1.91}, {"site": "Tl2", "mean": 1.77}, {"site": "Co", "mean": 1.16}, {"site": "N", "mean": 1.61, "tensor": [[1.61, 0, 0], [0, 0.16, 0], [0, 0, 3.05]]}, {"site": "O", "mean": -1.35, "tensor": [[-0.48, 0, 0], [0, -1.83, 0.69], [0, 0.33, -1.74]]}]}, "structure": {"cell": {"a": 10.713}, "sites": [["Tl", "4a", 0, 0, 0], ["Tl", "8c", 0.25, 0.25, 0.25], ["Co", "4b", 0.5, 0.5, 0.5], ["N", "24e", 0.3184, 0, 0], ["O", "48h", 0, 0.0999, 0.2607]], "relaxed_in": "r²SCAN+U (U = 2.3 eV on Co)", "starting_structure": "a calculated one from the Materials Cloud three-dimensional crystals database, as copied in the data set Massive Atomic Diversity"}, "ground_state": {"method": "r²SCAN+U", "program": "dft", "energy_above_hull_meV_per_atom": 97, "magnetic_order": "none"}, "notes_on_the_results": {"notes": ["Those differ slightly, which adds to the error of any difference between the runs, and can by itself fail a check.", "The field's k-mesh was a little too coarse. So HSE06's response is corrected by two thirds of the change that r²SCAN shows from that mesh to a converged one, since HSE06's electronic permittivity changed by about that share in our tests. Uncorrected, the mean electronic permittivity is 3.53."]}, "run_times": {"this_property": ["HSE06 single point (22 atoms, 16 k-points): 21 s on 16 vCPUs (Intel Xeon).", "HSE06 DFPT permittivity and Born charges with their ground state (22 atoms, 16 k-points): 4.2 min on 16 vCPUs (Intel Xeon).", "r²SCAN DFPT permittivity and Born charges with their ground state (22 atoms, 16 k-points): 2.6 min on 4 vCPUs (Intel Xeon).", "r²SCAN DFPT permittivity and Born charges with their ground state (22 atoms, 4×4×4 k-mesh, further k-points of its own for the field's response): 35 s on 16 vCPUs (Intel Xeon).", "Together these used 92 vCPU-minutes."]}}